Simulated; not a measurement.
{"formula": "Rb3NaSc2Cl9", "space_group": "P-3m1", "property": "magnetic ground state among collinear orders", "method": {"name": "r²SCAN+rVV10", "program": "dft", "known_error": "On oxides and halides that come out as metals without a U in our tests, it told rightly whether a magnet has a net moment or is an antiferromagnet in 25 of 44, and gave moments to 32 of 38 that have no magnetic order. Its competing phases and elements may have used any of our builds. Put on one zero, their energies agreed within 0.13 meV per atom in nine of ten, but about one magnetic run in fifty ended in another state."}, "notes": ["The moments are spins alone, and a site's is that within a sphere whose radius is about 0.4 of its atom's shortest bond.", "The polarisation is averaged over about 0.1 eV.", "Without a U, r²SCAN+rVV10 can turn an insulating oxide or halide with moments into a metal.", "r²SCAN+rVV10 can give a metal moments that are too large, or that the real one lacks, and can choose the wrong order."], "caution": "Some of these results are doubtful; see the notes after them.", "structure": {"cell": {"a": 7.254, "c": 8.856}, "sites": [["Rb", "1a", 0, 0, 0], ["Rb", "2d", "1/3", "2/3", 0.3477], ["Na", "1b", 0, 0, 0.5], ["Sc", "2d", "1/3", "2/3", 0.8347], ["Cl", "3e", 0.5, 0, 0], ["Cl", "6i", 0.1704, 0.8296, 0.6776]], "relaxed_in": "r²SCAN+rVV10", "starting_structure": "a calculated one from the Alexandria database"}, "values": {"magnetic_order": "ferromagnetic", "kind_of_order_is_decided_in_this_method": false, "net_moment_μB_per_formula_unit": 1.0, "magnetisation_T": 0.029, "site_moments_μB": {"Sc": 0.33}, "spin_polarisation_at_fermi_level_percent": 100, "whole_band_gap_of_the_insulating_spin_eV": 4.75, "list_of_orders": [{"order": "parallel spins", "energy_meV_per_magnetic_atom": 0}, {"order": "spins opposed in none of the Sc–Sc pairs at 5.11 Å and 1/3 at 7.26 Å", "energy_meV_per_magnetic_atom": 1.1}, {"order": "spins opposed in 2/3 of the Sc–Sc pairs at 5.11 Å and 5/9 at 7.26 Å", "energy_meV_per_magnetic_atom": 12.5}, {"order": "spins opposed in 2/3 of the Sc–Sc pairs at 5.11 Å and 2/3 at 7.26 Å", "energy_meV_per_magnetic_atom": 12.9}]}, "ground_state": {"method": "r²SCAN+rVV10", "program": "dft", "energy_above_hull_meV_per_atom": 19}, "notes_on_the_results": {"notes": ["By their coarse meshes of k-points, the list's energies can be several meV off.", "The magnetic order is undecided, since the lowest states are too close to rank with confidence. One of them has opposed spins and no net moment, and the values are for another. The pairs that Cl bridges at over 140° are Sc–Cl–Sc at 5.11 Å (180°).", "This is the lowest state found from 11 collinear starts. The list's distances and energies, per Sc, are from rougher runs with fewer k-points, on the structure relaxed from parallel spins. With the full k-points, and relaxed only where that promised a gain, the best other state lies 1.2 meV per Sc higher. The list leaves out further states, from +13.3 up.", "The Sc ions lie on a symmetry axis and, by a rough count from the net moment, may have their d level partly filled. Uniform strains that split it led to no clearly lower state, but no run started from a Jahn–Teller distortion that alternates from ion to ion. So r²SCAN+rVV10 could have missed a gap that needs such a distortion, or an order of the orbitals or charges.", "It is a half-metal, with its gap in the minority spin."]}}